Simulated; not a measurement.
{"formula": "YSc2MgIn4", "space_group": "R-3m", "property": "optical response and colour of a metal", "method": {"name": "r²SCAN", "program": "dft", "known_error": "In our tests on 21 metals, its reflectance near 633 nm missed the measured one by 4 percentage points in the median, but by 19 to 28 in copper, TiN and AuAl₂, and in an earlier test by 38 in VN."}, "notes": ["The spectrum is that of independent particles, without local fields or spin–orbit coupling. The free electrons' damping isn't calculated, but taken as 0.1 eV. The transitions between bands are smeared by 0.1 eV, and their lifetimes, which would smooth peaks and dips, are left out.", "A reflectance is a flat surface's at normal incidence, and the colour is that of its mirror reflection in daylight. They and ε are means over polarisations. The film is free-standing and has that mean ε, and the sunlight is AM1.5G. The sphere is far smaller than the wavelength, and a value for a range is a mean over photon energy.", "The lowest plasmon is taken as the first energy at which ε₁ rises through zero with an ε₂ under 2, or under 5 if that zero is sharp. The strongest peak of energy loss can lie far higher. Over 8 eV ε₁ often grazes zero, so the plasmon can be many eV wide, and another zero could have counted. Its energy hasn't been tested against measurement."], "structure": {"cell": {"a": 5.059, "c": 25.498}, "sites": [["Y", "3a", 0, 0, 0], ["Sc", "6c", 0, 0, 0.2461], ["Mg", "3b", 0, 0, 0.5], ["In", "6c", 0, 0, 0.1265], ["In", "6c", 0, 0, 0.3783]], "relaxed_in": "r²SCAN", "starting_structure": "a calculated one from the Alexandria database"}, "values": {"unscreened_plasma_energy_of_free_electrons_eV": 3.94, "least_unscreened_plasma_energy_over_polarisations_eV": 3.86, "polarisation_of_plasmon_and_onset": "none, as they are those of the mean ε", "lowest_plasmon_eV": 12.37, "interband_onset_eV": null, "reflectance_percent": {"450 nm": 58, "550 nm": 58, "633 nm": 58, "650 nm": 58}, "permittivity_at_633_nm": {"ε1": -3.1, "ε2": 22}, "interband_ε2": {"0.5 eV": 71, "0.75 eV": 42, "1 eV": 41, "1.25 eV": 30, "1.5 eV": 28, "2 eV": 22, "3 eV": 13, "5 eV": 7.1}, "plasmonic_quality_−ε1/ε2_at_633_nm": 0.14, "colour_CIELAB": {"L*": 80, "a*": 1, "b*": 0, "C*": 1}, "sunlight_absorbed_by_an_opaque_piece_percent": 38, "daylight_through_a_10_nm_film_percent": 21, "width_of_hyperbolic_range_eV": 0.0, "absorption_of_a_small_sphere_in_water_um2_per_um3": {"400 to 700 nm": 15, "700 to 1350 nm": 4.7}, "mean_interband_ε2_from_800_to_2500_nm": 39}, "ground_state": {"method": "r²SCAN", "program": "dft", "energy_above_hull_meV_per_atom": 108, "magnetic_order": "none"}, "notes_on_the_results": {"notes": ["The free electrons' plasma energy is 3.94 eV (3.9 across c and 4.1 along c). With the transitions between bands, the lowest plasmon lies at 12.37 eV, where the mean ε₁ rises through zero and ε₂, with the free electrons' part, is 0.22.", "The mean ε₂ of the transitions between bands is already over 1 at 0.3 eV, the lowest energy that is looked at, so no onset is given. A clear window, in which it stays under 1 just above the plasmon, is looked for only where the plasmon lies under 5 eV.", "At 633 nm, depending on the polarisation, it reflects 59% across c and 56% along c, a contrast of 3 points.", "The absorption of a small sphere of it in water has no strong, clear peak between 0.5 and 5 eV, but rises to 66 μm² per μm³ by 5 eV. The sphere's plasmon needs ε₁ near −3.5 and a small ε₂.", "From 0.87 eV to 1.01 eV, ε₁ is negative for one polarisation and positive for another. But to count as hyperbolic it has to be larger in size than ε₂ in both, and no such range is 0.05 eV wide. Within that stretch it comes nearest at 0.92 eV, where ε is 2.0 + 41i across c and −16 + 43i along c."]}, "run_times": {"this_property": ["r²SCAN single point with independent-particle optics (8 atoms, 392 k-points, 117 bands, k·p interpolation between the k-points): 56 s on 4 vCPUs (AMD EPYC)."]}}